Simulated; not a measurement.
{"formula": "NiTi2(PO4)3", "space_group": "R-3c", "property": "Bader charges", "method": {"name": "r²SCAN+U (U = 2.4 eV on Ni and 1.4 eV on Ti), with Bader's analysis of the density", "program": "our DFT code", "known_error": "In our tests on over 100 crystals, our DFT code's and VASP's mean charges of an element differed by 0.01 e in the median, and by about 0.3 e at most, in perchlorates, where our DFT code's match a calculation with all the electrons."}, "notes": ["A Bader charge is not an oxidation state: in a salt it's usually smaller, and in an alloy it also counts how the atoms share the space.", "Our own script averages the atoms' charges, and gives any maximum of the density on a bond between two like atoms of a non-metal or metalloid to those atoms.", "The remaining notes are on the crystal's structure and ground state.", "In our tests on oxides, the gap in r²SCAN with a U missed measured ones by 0.5 eV on average, and was about as often too wide as too narrow.", "r²SCAN+U can choose the wrong magnetic order, or give one to a crystal that really has none."], "caution": "The crystal's structure or ground state is in some doubt; see the notes after the results.", "structure": {"cell": {"a": 8.594, "c": 20.403}, "sites": [["Ni", "6b", 0, 0, 0], ["Ti", "12c", 0, 0, 0.1436], ["P", "18e", 0.2965, 0, 0.25], ["O", "36f", 0.0092, 0.1993, 0.311], ["O", "36f", 0.0158, 0.1819, 0.9254]], "relaxed_in": "r²SCAN+U (U = 2.4 eV on Ni and 1.4 eV on Ti)", "starting_structure": "a calculated one from the Materials Project"}, "values": {"mean_charges_e": {"Ni": 1.46, "Ti": 2.34, "P": 3.91, "O": -1.49}, "mean_basin_volumes_Å3": {"Ni": 10.4, "Ti": 7.3, "P": 2.8, "O": 15.1}}, "ground_state": {"method": "r²SCAN+U", "program": "our DFT code", "energy_above_hull_meV_per_atom": 28, "magnetic_order": "ferromagnetic", "kind_of_order_is_decided_in_this_method": false}, "notes_on_the_results": {"notes": ["The remaining notes are on the crystal's structure and ground state.", "The lowest calculated mixture of competing phases rests on the fitted energy of Ni, with which that metal's compounds are usually off by 0.1 eV for each of its atoms, and seldom by over 0.3. Alloys and other metal-rich compounds of Ni are left out in r²SCAN+U, and one of them might lower the mixture.", "The magnetic order is undecided, since the lowest states are too close to rank with confidence."]}, "run_times": {"this_property": ["Our DFT code, r²SCAN+U single point with Bader charges (36 atoms, 108 k-points, spin-polarised): 51 s on 16 vCPUs (AMD EPYC)."]}}